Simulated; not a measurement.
{"step": "NH3* + O* → NH2* + OH*", "face": "C49-TiSi₂(021)", "about": "Part of a network of reactions for the thermal atomic layer deposition of TiSi2 on itself. The slab was cut from the crystal at rev-vdW-DF2's lattice (a = 3.537, b = 13.585, c = 3.572 Å), and is 8.6 Å thick, with its lowest 56% of atoms held and Si outermost. In rev-vdW-DF2 it had the lowest surface energy, by only 0.1%, of 34 endings of 9 low-index faces that aren't polar, each in its smallest cell, at chemical potentials midway between those of the film's equilibria with its two neighbouring solids. In rev-vdW-DF2's tests of this slab with Cl, CO and an adatom, a finer k-mesh than the energies' moved an energy of adsorption by up to 0.010 eV (0.7%), a wider cell (where the site was the same) by 0.01 eV (0.8%), and more held layers by 0.04 eV (3.3%), where the percentages are of those energies' mean size. By rev-vdW-DF2's static energies this ending would take up more Si even at the film's Si-poor limit, so a lone fragment here binds to a face that would probably be partly covered. The solid TiSi2 of a cycle's reactions is the usual form, against which this one's static energy is -0.015 eV an atom in rev-vdW-DF2. The film is taken to be this form of the crystal, though it may grow in another, or be amorphous.", "method": "Plane-wave PAW DFT in our DFT code. rev-vdW-DF2 made the structures and vibrations, from starts that learned potentials proposed, and r²SCAN+rVV10, optB88-vdW and RPBE are single points on those structures. optB88-vdW is close kin to rev-vdW-DF2, so their agreement shows little, and RPBE has no dispersion, so it binds large fragments too weakly. A star marks what is adsorbed. Each fragment is alone in its cell on a clean face, where a film that grows is crowded and rough. Energies are electronic, with no zero-point energy unless they say so. The slab is Ti30Si60, with its lowest 50 atoms held, in a cell of 1.36 nm² by 25 Å, with a dipole correction. Its k-mesh is 2×2 shifted for structures and 3×3 for energies, which are extrapolated from a Gaussian smearing of 0.2 eV. Each energy had a search for lower electronic states. rev-vdW-DF2's also tested for a magnet, and the other methods have spin only where it found one. Wavenumbers are with the slab held still, so by the reduced mass the stretch of a bond to one of its atoms is too low, by up to about half where that atom is much the lighter. Reactants and products are each at their lowest found, and apart, from runs that aren't among those timed here. Atoms count as bonded within 1.22 times the sum of their covalent radii plus 0.1 Å, and hollows of different stacking aren't told apart.", "search": "The learned potential PET-MAD began 18 scans and 40 guesses with the bonds half made, and refined the lowest, which it also tried at 24 other places. Another learned potential climbed from 32 copies of the lowest tops. DFT tried 2 of the lowest paths, and a lower one may exist. Moves between sites and conformers are taken to be faster than the step. One calculator jumped between all these structures, which is the likely cause of any warning on its trajectory's energy.", "known_errors": ["Against 15 barriers of small molecules on Ru, Rh, Ir and NiAl, derived from measurements (three are those of functionals that match molecular beams, one of them RPBE), the mean absolute error was 0.41 eV (46% of the mean size) in rev-vdW-DF2, 0.50 (55%) in r²SCAN+rVV10, 0.35 (39%) in optB88-vdW and 0.16 (18%) in RPBE. On average rev-vdW-DF2 put the 7 from the gas 0.56 eV (77%) too low, the 5 splittings on the surface 0.29 eV (31%) too low and the 3 recombinations 0.28 eV (22%) too high. In rev-vdW-DF2, 29 differences between them of over 0.2 eV (0.87 on average) were 58% off, and 86% had the right sign. So rev-vdW-DF2 missed our pass mark (0.2 eV and 25%, with differences under 50% off and 85% right in sign). RPBE met it. Trends between faces are barely tested. No measured case had a halogen, a precursor or a large ligand, or was on Mo or a silicide.", "A random 162 steps were searched again on PET-MAD alone, about three times as hard and from another seed. In rev-vdW-DF2 its top was over 0.1 eV lower (about 14% of a typical barrier) in 24, and that much higher in 11. Only 10 of the lower ones were converged saddles that lead to the products, and those were at most 0.5 eV lower.", "As a test of the program alone, VASP made r²SCAN+rVV10 single points on the same structures for 1099 steps of smaller fragments without spin. Its barriers differed from our DFT code's by a mean 0.004 eV (0.6% of their mean size), and by at most 0.03."], "outcome": "The top is a saddle that was converged on DFT's forces, with a negative curvature along its mode. DFT relaxations from its two sides gave the structures before and after it. Those could stop at 0.05 eV/Å, so either may be a shelf and no true minimum.", "top_above_the_reactants_eV": {"rev-vdW-DF2": 0.29, "r²SCAN+rVV10": 0.13, "optB88-vdW": 0.36, "RPBE": 0.27, "range": "0.23 eV, 88% of their mean size (0.23 eV without RPBE)"}, "reaction_energy_eV": {"rev-vdW-DF2": -0.64, "r²SCAN+rVV10": -0.89, "optB88-vdW": -0.57, "RPBE": -0.61, "range": "0.32 eV, 47% of their mean size (0.32 eV without RPBE)", "signs": "agree"}, "rates": {"about": "By transition-state theory, at kT/h over the highest in free energy of the top and the two sides, with no tunnelling, diffusion or count of equivalent paths. Where two fragments meet, a constant is per site, and is to be multiplied by both coverages. The adsorbate's atoms vibrate harmonically on a rigid slab, with imaginary modes and those under 50 cm⁻¹ raised to that, which understates the entropy of what is loosely bound.", "°C": [200, 300, 400], "forward": {"rev-vdW-DF2_zero_point_change_to_the_top_eV": -0.13, "rev-vdW-DF2_prefactor_over_the_top_at_300_°C_per_s": "2.6e+12", "log10_rate_constant_per_s": {"rev-vdW-DF2": [10.8, 11.1, 11.3], "r²SCAN+rVV10": [12.4, 12.4, 12.4], "optB88-vdW": [10.0, 10.4, 10.7], "RPBE": [10.9, 11.2, 11.4], "range": [2.4, 2.0, 1.7], "range_without_RPBE": [2.4, 2.0, 1.7]}}, "backward": {"rev-vdW-DF2_zero_point_change_to_the_top_eV": -0.11, "rev-vdW-DF2_prefactor_over_the_top_at_300_°C_per_s": "5.2e+12", "log10_rate_constant_per_s": {"rev-vdW-DF2": [3.9, 5.5, 6.6], "r²SCAN+rVV10": [2.9, 4.7, 5.9], "optB88-vdW": [3.9, 5.5, 6.6], "RPBE": [4.4, 5.9, 6.9], "range": [1.5, 1.2, 1.0], "range_without_RPBE": [1.0, 0.8, 0.7]}}}, "in_rev-vdW-DF2": {"apart": {"NH3*": "N to 1 Ti", "O*": "O to 1 Si and 2 Ti", "NH2*": "N to 1 Si and 1 Ti", "OH*": "O to 1 Si and 1 Ti"}, "along_the_path": {"before": {"eV_against_the_top_on_the_structures_mesh": -0.26, "parting_N1–H3_Å": 1.05, "forming_H3–O5_Å": 2.03, "bonded": "N to 1 Si; O to 1 Si and 1 Ti"}, "top": {"eV_against_the_top_on_the_structures_mesh": 0.0, "parting_N1–H3_Å": 1.35, "forming_H3–O5_Å": 1.22, "bonded": "N to 1 Si; O to 1 Si and 1 Ti"}, "after": {"eV_against_the_top_on_the_structures_mesh": -0.67, "parting_N1–H3_Å": 3.36, "forming_H3–O5_Å": 0.97, "bonded": "N to 1 Si and 1 Ti; O to 1 Si and 1 Ti"}}, "at_the_top": {"bonds_to_the_slab_Å": {"N1–Si(s)": [1.88], "O5–Si(s)": [1.71], "O5–Ti(s)": [2.12]}, "own_bonds_Å": {"N1–H2": 1.03, "N1–H3": 1.35, "N1–H4": 1.03, "H3–O5": 1.22}, "bader_charge_e": -1.49, "bader_charges_e": {"N1": -1.38, "H2": 0.37, "H3": 0.55, "H4": 0.38, "O5": -1.41}, "work_function_eV": {"clean": 4.95, "with_it": 4.45}, "d_band_centre_of_the_bonded_atoms_when_clean_eV": 1.01, "largest_move_of_a_slab_atom_Å": 0.28, "wavenumbers_cm-1": "1042i 134 225 285 469 478 560 630 819 848 1374 1486 1530 3311 3387", "structure_Å": "N1 0.00 0.00 1.25; H2 0.91 0.24 1.67; H3 -0.72 1.12 1.03; H4 -0.51 -0.56 1.94; O5 -1.46 2.02 0.66; Si(s) 0.10 -0.88 -0.40; Ti(s) -0.74 3.27 -0.90; Si(s) -2.53 1.28 -0.45"}}, "run_times": ["a search for a fragment's poses with the learned potential PET-MAD (94 atoms): 169 s on 16 vCPUs (AMD EPYC).", "a search for a step's saddles with the learned potential PET-MAD (95 atoms): 1,071 s on 16 vCPUs (Intel Xeon).", "rev-vdW-DF2 search for a saddle and its ends in our DFT code, with the learned potential PET-MAD choosing the steps (95 atoms): 508 s on 16 vCPUs (AMD EPYC).", "rev-vdW-DF2 relaxation of a slab in our DFT code (90 atoms): 52 s on 16 vCPUs (Intel Xeon).", "rev-vdW-DF2 single point on a slab in our DFT code, with a search for lower electronic states, 3 runs (90 to 95 atoms): 31 to 283 s each on 16 vCPUs (AMD EPYC, Intel Xeon).", "r²SCAN+rVV10 single point on a slab in our DFT code, with a search for lower electronic states, 2 runs (90 to 95 atoms): 119 to 385 s each on 16 vCPUs (AMD EPYC, Intel Xeon).", "optB88-vdW single point on a slab in our DFT code, with a search for lower electronic states, 2 runs (90 to 95 atoms): 33 to 56 s each on 16 vCPUs (AMD EPYC).", "RPBE single point on a slab in our DFT code, with a search for lower electronic states, 2 runs (90 to 95 atoms): 44 to 54 s each on 16 vCPUs (AMD EPYC, Intel Xeon).", "searches for saddles and their ends with a learned potential, and not DFT (95 atoms): 23 s on one shared H100.", "rev-vdW-DF2 force constants of an adsorbate by finite differences in our DFT code (95 atoms): 719 s on 16 vCPUs (AMD EPYC)."]}